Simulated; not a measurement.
{"formula": "TaNiZn", "space_group": "Pmma", "property": "orbital make-up of the electronic states", "method": {"name": "r²SCAN, with Löwdin's projections of the states", "program": "our DFT code", "known_error": "In our tests on 61 crystals, our DFT code and VASP agreed within 0.05 eV on a centre and 1 point on a share nine times in ten, but another choice of orbitals often changes a share by 10 to 60% of itself, and typically moves a centre by 0.1 eV, or by 0.3 for an early metal's d and 0.7 for a metal's p."}, "notes": ["Our DFT code projects the states on free atoms' orbitals, made orthogonal by Löwdin's method, and our own script averages over energy, so counts and shares are approximate.", "A shell's centre is the mean energy of the middle 80% of its filled states, over all its element's atoms, and its marks are the means around their 10% and 90% points. Its count includes its share of the bonds, so a formally empty shell has one too.", "In our tests against measurement (in arXiv:1505.05245 and arXiv:2007.11150), r²SCAN put the d states of Zn and Cd 1.6 to 3.2 eV too high.", "Energies are from the Fermi level, and states are counted down to −12 eV, or −17 for Ta 5d and Zn 3d. A shell may have gaps between its marks, so its centre is a mean and needn't be a level. Weight in a distant band can pull a mark far out, and the centre too.", "Densities of states are of both spins, and are converged to about 5%, except beside narrow peaks and in dips. Those at the Fermi level are averaged over about 0.1 eV, so beside a steep edge they take in its tail.", "The rest of the states lies in shells that aren't named, such as most elements' outer s, or in no orbital, as between the atoms. Most metals' empty p shells aren't projected on, so their neighbours' counts and shares take in part of that weight.", "These states are calculated without spin–orbit coupling, which would split Ta 5d."], "structure": {"cell": {"a": 4.208, "b": 2.705, "c": 7.314}, "sites": [["Ta", "2e", 0.25, 0, 0.2158], ["Ni", "2f", 0.25, 0.5, 0.9095], ["Zn", "2f", 0.25, 0.5, 0.5801]], "relaxed_in": "r²SCAN", "starting_structure": "a calculated one from the Alexandria database"}, "values": {"filled_shells": {"Ta 5d": {"electrons_per_atom": 4.4, "centre_eV": -2.62, "lower_mark_eV": -5.4, "upper_mark_eV": -0.5}, "Ni 3d": {"electrons_per_atom": 8.8, "centre_eV": -2.35, "lower_mark_eV": -3.9, "upper_mark_eV": -1.1}, "Zn 3d": {"electrons_per_atom": 9.9, "centre_eV": -7.71, "lower_mark_eV": -8.3, "upper_mark_eV": -7.1}}, "states_at_the_fermi_level_per_eV_per_atom": 0.44, "mean_states_per_eV_per_atom_in_ranges_from_the_fermi_level": {"−1.5 to 0 eV": 0.84, "−0.3 to 0 eV": 0.45, "0 to 0.3 eV": 0.44, "0 to 1.5 eV": 0.57}, "shares_at_the_fermi_level_percent": {"Ta 5d": 56, "Ni 3d": 24, "Zn 3d": 1, "the rest": 19}, "states_at_the_fermi_level_per_eV_per_atom_of_its_element": {"Ta 5d": 0.73, "Ni 3d": 0.31, "Zn 3d": 0.013}}, "ground_state": {"method": "r²SCAN", "program": "our DFT code", "energy_above_hull_meV_per_atom": 70, "magnetic_order": "none"}, "notes_on_the_results": {"notes": ["Within 1.5 eV of the Fermi level the density of states, per eV and atom and averaged over about 0.1 eV, is highest (1.37) at −1.45 eV. Within 1.5 eV of the Fermi level it is lowest (0.40) at +0.40 eV."]}, "run_times": {"this_property": ["Our DFT code, r²SCAN single point with density of states (6 atoms, 585 k-points, 3,456-point k-mesh for the density of states): 33 s on 16 vCPUs (Intel Xeon)."]}}